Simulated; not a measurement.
{"material": "amorphous Ge₂₅Sn₇Se₄₁S₂₇", "family": "selector and phase-change alloys", "design": {"base": "Se", "second": "Sn", "second_percent": 7, "third": "Ge", "third_percent": 25, "fourth": "S", "fourth_percent": 27}, "nominal_atomic_percent": {"Ge": 25.0, "S": 27.0, "Se": 41.0, "Sn": 7.0}, "method": "One cell of this glass, which learned potentials quenched from the melt and DFT then relaxed. One cell's values scatter about the glass's. The melts were cooled under a load, which was chosen to bring six trial glasses near their measured densities. So fast a quench leaves more disorder than a real glass has, and the composition may really crystallise or unmix. VASP then calculated the cells in r²SCAN+rVV10 at one k-point, without spin. A cell counts as relaxed if no force is over 0.15 eV/Å. A learned potential proposes how the ions follow a strain or a field, and directions in which it slides are pinned. That can leave one cell's modulus a fifth too high. The moduli are Voigt's averages, an upper bound. Neighbours are counted within 0.4 Å of the sum of their covalent radii but not across four-membered rings, and their means are over the atoms. The mean bond length averages each kind of bond's median. The formation energy is from the elements' crystals and molecules, whose runs had their own cutoff and k-meshes, with no correction. The electrons' responses are plain r²SCAN's. The spectrum is of independent electrons on a finer mesh, with the empty bands raised by HSE06's shift. Tauc's line is fitted where α is 100,000 to 400,000 per cm. The index is at 1550 nm, from that spectrum alone. The index leaves out the defects' absorption, below the Tauc gap or under 0.25 eV in r²SCAN. A nearly gapless cell's index can be a fifth from the others'.", "check_against_measurements": {"summary": "Against measurements on chalcogenide films and glasses, this method's mean error, and its root-mean-square error in a change, were: density 3% low and 4% (32 cases, and 1 with no value); Young's modulus 14% low and 20% (32 cases); index 7% high and 11% (18 cases); dielectric constant κ 4% high and 24% (8 cases, and 2 with no value); Tauc gap 22% low and 29% (27 cases). Over amorphous materials of all sorts, they were 1% high and 2% for 50 bond lengths, and 1% high and 13% for 53 coordination numbers. Between like materials the Tauc gap did no better than predicting no change. There were too few cases to judge dielectric constant κ. No formation energy or thermal conductivity was compared.", "properties": {"density": {"bar": "met", "least_change_taken_as_resolved": "10%"}, "Young's modulus": {"bar": "missed, with an error in a change of 20%, against a bar of 13% and 44% for predicting no change", "least_change_taken_as_resolved": "22%"}, "refractive index": {"bar": "missed, with an error in a change of 11%, against a bar of 3.5% and 22% for predicting no change", "least_change_taken_as_resolved": "13%"}, "mean bond length": {"bar": "missed, with an error in a change of 2.7% among films, against a bar of 2% and 22% for predicting no change", "least_change_taken_as_resolved": "4%"}, "mean coordination number": {"bar": "missed, with an error in a change of 13% (15% among films), against a bar of 10% and 69% for predicting no change", "least_change_taken_as_resolved": "17%"}}, "failed": {"Tauc gap, between like materials": "an error in a change of 29%, against a bar of 9% and 24% for predicting no change"}}, "atoms_in_the_cell": {"Ge": 25, "S": 27, "Se": 41, "Sn": 7}, "density_g_per_cm3": 3.886, "youngs_modulus_gpa": 15.211, "mean_coordination": 2.6, "mean_bond_length_angstrom": 2.364, "formation_energy_ev_per_atom": -0.235, "static_dielectric_constant": 8.846, "refractive_index": 2.423, "tauc_gap_ev": 1.506, "bulk_modulus_gpa": 12.982, "shear_modulus_gpa": 5.829, "electronic_dielectric_constant": 5.845, "hse06_gap_between_levels_at_gamma_ev": 1.206, "failures": [], "structure_from_the_learned_potential": {"cubic_cell_side_angstrom": 14.17, "positions_angstrom": {"Ge": [[11.724, 8.302, 13.385], [13.664, 12.167, 9.202], [6.97, 2.01, 8.546], [11.199, 11.228, 1.129], [10.392, 9.088, 6.422], [1.859, 6.997, 8.751], [7.299, 11.962, 1.044], [5.434, 10.169, 12.65], [5.334, 10.459, 9.105], [1.767, 4.177, 9.79], [6.607, 7.318, 10.965], [8.709, 1.118, 10.669], [9.751, 5.868, 11.487], [13.294, 5.192, 12.268], [8.182, 3.079, 2.64], [0.563, 10.017, 2.239], [0.547, 1.595, 4.423], [4.848, 7.089, 13.97], [7.924, 12.774, 8.275], [11.48, 6.537, 5.319], [9.469, 0.239, 1.253], [2.031, 9.946, 8.041], [2.544, 7.176, 2.535], [6.141, 3.502, 5.521], [12.694, 3.739, 5.315]], "S": [[3.737, 8.776, 13.028], [11.395, 13.463, 0.669], [0.259, 11.113, 7.328], [8.144, 6.027, 9.953], [13.104, 0.012, 8.536], [1.192, 13.815, 5.082], [10.284, 8.052, 11.707], [3.461, 5.532, 9.259], [3.378, 5.857, 0.894], [7.23, 10.7, 7.994], [5.594, 5.825, 12.314], [13.349, 1.507, 11.763], [6.275, 3.928, 7.695], [9.166, 13.572, 3.346], [5.342, 11.164, 0.495], [12.018, 10.522, 13.355], [9.603, 7.644, 4.865], [9.212, 1.848, 8.602], [10.144, 1.597, 12.218], [8.781, 5.147, 3.047], [3.809, 11.187, 7.633], [0.483, 7.814, 1.932], [2.017, 8.083, 6.819], [9.803, 8.536, 8.421], [9.957, 2.351, 1.51], [2.289, 5.705, 4.199], [11.95, 10.964, 9.831]], "Se": [[11.634, 4.802, 10.537], [11.085, 4.675, 6.77], [4.007, 6.171, 5.502], [1.362, 4.391, 12.098], [8.611, 12.92, 10.565], [4.263, 2.076, 5.242], [0.707, 3.28, 6.097], [0.28, 13.004, 0.489], [0.096, 5.417, 8.619], [8.975, 10.31, 1.389], [3.303, 1.104, 13.005], [1.236, 12.329, 10.831], [8.01, 2.151, 4.823], [1.466, 10.998, 0.254], [2.038, 10.337, 4.086], [3.789, 9.137, 3.064], [5.241, 8.077, 9.164], [7.509, 9.184, 12.125], [6.118, 0.017, 7.592], [1.637, 8.941, 10.145], [12.658, 5.398, 3.617], [2.337, 1.972, 9.162], [9.618, 11.089, 5.405], [10.959, 7.568, 1.325], [13.796, 7.471, 12.653], [7.749, 13.853, 13.935], [12.709, 8.41, 6.2], [12.595, 4.144, 0.111], [13.596, 2.02, 13.936], [7.073, 12.929, 3.355], [9.873, 12.895, 6.871], [12.556, 10.723, 3.028], [6.132, 2.709, 1.504], [6.575, 2.106, 10.877], [8.947, 4.653, 13.336], [6.547, 7.827, 1.345], [12.267, 1.572, 4.376], [4.871, 11.769, 11.031], [1.415, 2.517, 2.399], [5.968, 5.563, 4.401], [3.784, 13.335, 2.536]], "Sn": [[2.174, 0.472, 1.051], [12.21, 8.429, 9.274], [8.659, 6.404, 0.95], [13.017, 13.305, 6.034], [5.407, 0.98, 3.261], [11.516, 13.613, 11.824], [1.488, 0.686, 11.219]]}}, "structure_relaxed_by_dft": {"cubic_cell_side_angstrom": 14.235, "positions_angstrom": {"Ge": [[11.846, 8.302, 13.414], [13.714, 12.301, 9.161], [6.98, 2.087, 8.618], [11.304, 11.258, 0.962], [10.41, 9.186, 6.587], [1.82, 7.03, 8.811], [7.403, 11.809, 0.892], [5.388, 10.164, 12.562], [5.351, 10.401, 9.008], [1.71, 4.176, 9.853], [6.623, 7.295, 10.9], [8.682, 1.068, 10.781], [9.776, 5.881, 11.583], [13.297, 5.166, 12.356], [8.147, 3.107, 2.724], [0.551, 10.05, 2.236], [0.59, 1.684, 4.452], [4.948, 7.12, 13.976], [7.866, 12.907, 8.329], [11.509, 6.632, 5.461], [9.421, 0.156, 1.33], [2.003, 9.98, 8.001], [2.652, 7.287, 2.508], [6.123, 3.636, 5.626], [12.782, 3.836, 5.426]], "S": [[3.739, 8.725, 12.998], [11.41, 13.521, 0.602], [0.324, 11.265, 7.29], [8.227, 6.019, 9.973], [13.207, 0.099, 8.489], [1.199, 13.958, 5.129], [10.315, 8.069, 11.811], [3.41, 5.545, 9.345], [3.56, 5.897, 0.952], [7.242, 10.809, 7.924], [5.649, 5.829, 12.305], [13.329, 1.46, 11.948], [6.393, 4.052, 7.822], [9.21, 13.203, 3.237], [5.357, 11.234, 0.283], [12.328, 10.499, 13.347], [9.621, 7.737, 5.021], [9.224, 1.778, 8.708], [10.147, 1.567, 12.302], [8.936, 5.187, 3.032], [3.858, 11.075, 7.48], [0.589, 7.85, 1.785], [1.891, 8.068, 6.839], [9.834, 8.606, 8.587], [9.975, 2.252, 1.679], [2.481, 5.878, 4.248], [11.954, 11.088, 9.647]], "Se": [[11.652, 4.787, 10.625], [11.15, 4.741, 6.884], [4.17, 6.534, 5.511], [1.267, 4.288, 12.176], [8.445, 12.935, 10.654], [4.159, 2.417, 5.397], [0.776, 3.415, 6.097], [0.29, 13.093, 0.531], [0.035, 5.472, 8.726], [9.174, 10.175, 0.877], [3.241, 1.083, 13.106], [1.054, 12.442, 10.959], [8.171, 2.471, 5.025], [1.51, 11.107, 0.324], [1.987, 10.313, 4.136], [3.778, 9.345, 2.968], [5.316, 8.007, 9.013], [7.473, 9.229, 11.974], [6.092, 0.118, 7.601], [1.656, 9.034, 10.143], [12.745, 5.545, 3.766], [2.278, 1.961, 9.272], [9.709, 11.222, 5.597], [11.157, 7.351, 1.218], [13.895, 7.434, 12.648], [7.739, 13.866, 14.036], [12.734, 8.517, 6.353], [12.511, 4.124, 0.129], [13.689, 2.099, 14.114], [7.189, 12.314, 3.199], [9.909, 13.033, 7.06], [12.567, 10.731, 2.934], [6.142, 2.705, 1.688], [6.58, 2.145, 10.964], [8.916, 4.643, 13.391], [6.681, 7.954, 1.212], [12.352, 1.668, 4.446], [4.707, 11.675, 10.897], [1.359, 2.53, 2.356], [6.154, 5.759, 4.556], [3.892, 13.41, 2.552]], "Sn": [[2.265, 0.397, 1.178], [12.275, 8.518, 9.38], [8.732, 6.393, 0.95], [13.056, 13.511, 6.008], [5.649, 0.847, 3.737], [11.506, 13.639, 11.983], [1.408, 0.719, 11.362]]}}, "run_times": ["melt and quench on a learned NEP in LAMMPS, and an anneal on PET-MAD-S 1.6, 6 runs (100 atoms): 1,087 to 1,143 s each on 4 vCPUs (AMD EPYC).", "r²SCAN+rVV10 relaxation in VASP, 6 runs (100 atoms): 577 to 3,371 s each on 16 vCPUs (AMD EPYC, Intel Xeon).", "r²SCAN response to a field in VASP, 4 runs (100 atoms): 1,948 to 3,515 s each on 16 vCPUs (AMD EPYC, Intel Xeon).", "r²SCAN+rVV10 force constants in VASP, 4 runs (100 atoms): 561 to 1,007 s each on 16 vCPUs (AMD EPYC, Intel Xeon).", "r²SCAN+rVV10 elastic constants in VASP, 6 runs (100 atoms): 947 to 1,828 s each on 16 vCPUs (AMD EPYC, Intel Xeon).", "HSE06 levels in VASP, 4 runs (100 atoms): 190 to 276 s each on 16 vCPUs (AMD EPYC, Intel Xeon).", "r²SCAN optical spectrum in VASP, 4 runs (100 atoms): 536 to 872 s each on 16 vCPUs (AMD EPYC, Intel Xeon)."]}